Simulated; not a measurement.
{"formula": "Ag2ZnCoF6", "space_group": "P2_1/c", "property": "band gap and magnetic moments under pressure", "method": {"name": "r²SCAN+U (U = 2.3 eV on Co), from cells of slightly less and more volume with the shape and atoms relaxed, at 0 K", "program": "dft", "known_error": "In our tests of r²SCAN on nine mostly stiff crystals without moments, the gap's dE/d ln V was on average 1.0 eV from the measured one and its dE/dP 7 meV per GPa, though a soft crystal's error per GPa can be many times that, and those tests say nothing of a magnet's slopes."}, "notes": ["The remaining notes are on the crystal's structure and ground state.", "In our tests on five chlorides and bromides, the gap in r²SCAN with a U was up to 1.5 eV too narrow. We have tested no fluoride, whose gap may be several eV too narrow.", "r²SCAN+U can choose the wrong magnetic order, or give one to a crystal that really has none."], "caution": "Some of these results are doubtful; see the notes after them.", "structure": {"cell": {"a": 5.626, "b": 5.623, "c": 9.706, "beta": 125.62}, "sites": [["Ag", "4e", 0.2583, 0.0326, 0.7501], ["Zn", "2a", 0, 0, 0], ["Co", "2d", 0.5, 0, 0.5], ["F", "4e", 0.1641, 0.0183, 0.2489], ["F", "4e", 0.2608, 0.7172, 0.0458], ["F", "4e", 0.3241, 0.217, 0.0427]], "relaxed_in": "r²SCAN+U (U = 2.3 eV on Co)", "starting_structure": "a calculated one from the Alexandria database"}, "values": {"gap_slope_with_pressure_meV_per_GPa": -3.0, "gap_slope_with_log_volume_eV": 0.3, "least_direct_gap_slope_with_log_volume_eV": 0.3, "log_moment_slope_with_log_volume": 0.0, "hydrostatic_bulk_modulus_GPa": 99.3}, "ground_state": {"method": "r²SCAN+U", "program": "dft", "energy_above_hull_meV_per_atom": 0, "band_gap_eV": 2.05, "magnetic_order": "antiferromagnetic"}, "notes_on_the_results": {"notes": ["With 2% less and more volume (steps of 0.02 in ln V), and the shape and atoms relaxed, in the same magnetic order, the pressure changes by +2.08 and −1.89 GPa, which is a bulk modulus of 99.3 GPa. Each 1% of volume changes a by 0.22%, b by 0.41% and c by 0.32%, and the angles too.", "The r²SCAN+U gap changes by −5 meV when squeezed and by +7 meV when stretched, so dE/d ln V is 0.30 eV and dE/dP is −3.0 meV per GPa.", "The gap stays direct, so the least direct gap has nearly the same slope.", "The integral of the spin density's size, which is 0.30 μB per atom, changes by 0.00% when squeezed and by 0.00% when stretched, so d ln m/d ln V is 0.00.", "A slope of under 1 eV in the volume is within the method's error, so even its sign is unsure."]}, "run_times": {"this_property": ["r²SCAN+U relaxation in a fixed cell, 9 runs (40 atoms, 96 k-points, spin-polarised): from 2.9 min (3 steps) to 6.7 min (4 steps) on 16 vCPUs (AMD EPYC), summing to 42 min.", "r²SCAN+U single point with band energies, 3 runs (40 atoms, 96 k-points, spin-polarised): from 1.9 min (bands at 55 k-points) to 2.3 min (bands at 61 k-points) on 16 vCPUs (AMD EPYC), summing to 6.5 min.", "Together these used 13 vCPU-hours."]}}